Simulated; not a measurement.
{"formula": "Ag2WO4", "space_group": "Pnnm", "property": "refractive index and optical absorption", "method": {"name": "r²SCAN by independent particles, moved to HSE06's gap, without excitons, local fields, phonons or spin–orbit coupling", "program": "dft", "known_error": "In our tests on 54 crystals with direct gaps over 1.2 eV, it missed the refractive index measured below the gap by 3% on average, while Abbe numbers were about a quarter too high, and absorption near the edge was often only half the measured."}, "notes": ["If p, d or f levels of W form a band edge, spin–orbit coupling mixes them, which can brighten a weak or forbidden transition, though not one that parity forbids, and can shrink the spread between polarisations.", "The onsets share the error of HSE06's gap. In our tests on 25 oxides of early transition metals to which it gave 2 to 4 eV, HSE06 missed the measured gap, mostly an edge of absorption, by 0.4 eV on average, and was usually too wide.", "Coordinates of k are in the reciprocal axes of the conventional cell.", "The remaining notes are on the crystal's structure and ground state.", "r²SCAN puts Cu's and Ag's filled d levels too high, so such a compound's gap is typically 0.8 to 1.5 eV too narrow, and can close."], "caution": "Some of these results are doubtful; see the notes after them.", "values": {"refractive_index_at_long_wavelengths": 2.28, "electronic_permittivity": 5.21, "refractive_index_at_589_nm": 2.38, "refractive_index_at_589_nm_by_polarisation": {"along a": 2.49, "along b": 2.32, "along c": 2.33}, "birefringence_at_long_wavelengths": 0.134, "birefringence_at_589_nm": 0.165, "abbe_number": 17, "onset_of_direct_absorption_at_1_per_μm_eV": 3.44, "onset_above_band_gap_eV": 0.54, "onset_of_direct_absorption_at_10_per_μm_eV": 4.09, "direct_absorption_at_589_nm_per_μm": 0, "efficiency_of_an_ideal_solar_cell_0.5_μm_thick_by_direct_absorption_percent": 2.3}, "structure": {"cell": {"a": 6.169, "b": 10.135, "c": 12.126}, "sites": [["Ag", "2a", 0, 0, 0], ["Ag", "2c", 0, 0.5, 0], ["Ag", "4e", 0, 0, 0.2818], ["Ag", "8h", 0.0118, 0.2456, 0.1489], ["W", "4f", 0, 0.5, 0.3558], ["W", "4g", 0.4858, 0.7262, 0], ["O", "4g", 0.296, 0.3896, 0], ["O", "4g", 0.3391, 0.916, 0], ["O", "8h", 0.1655, 0.6535, 0.3896], ["O", "8h", 0.1857, 0.4227, 0.2637], ["O", "8h", 0.1822, 0.1748, 0.3867]], "relaxed_in": "r²SCAN", "starting_structure": "a calculated one from the Materials Cloud three-dimensional crystals database, as copied in the data set Massive Atomic Diversity"}, "ground_state": {"method": "r²SCAN", "program": "dft", "energy_above_hull_meV_per_atom": 0, "magnetic_order": "none"}, "notes_on_the_results": {"notes": ["Every transition is moved up by 1.04 eV, which makes the least direct gap 2.92 eV, as in HSE06. The band gap in HSE06 is 2.90 eV, and without phonons nothing is absorbed between the two.", "The transition across r²SCAN's least direct gap, at a point near k = (0, 0.39, 0), is forbidden or nearly so: its Kane energy 2|p|²/m is under 0.01 eV. The first transition at that point whose mean Kane energy is 1 eV or more lies 1.46 eV higher.", "Direct absorption that is under 1 per μm, but can still matter in a thick piece, begins at the least direct gap of 2.92 eV.", "Some polarisation reaches 1 per μm at 3.18 eV, and at 3.68 eV all of them do, a spread of 0.50 eV. By axis, it is first reached at 3.18 eV along a, 3.49 eV along b and 3.68 eV along c. In between, the strongest absorption falls back to 1.3 per μm, at 3.39 eV.", "Up to 10 eV, the mean ε₂, smoothed by 0.1 eV, has a peak of 6.8 at 6.0 eV.", "Sunlight (AM1.5G) offers 2.4 mA/cm² above the band gap of 2.90 eV, of which a film 500 nm thick on a mirror, with no reflection at its front, absorbs 1.0. With only the radiative loss of a perfect absorber with that gap, a film's efficiency would be 2.3%.", "Spin–orbit coupling, which is left out, narrows the least direct gap by 0.06 eV, and may move the onsets by as much."]}, "run_times": {"this_property": ["HSE06 single point with band energies (56 atoms, 8 k-points, bands at 6 k-points): 53 s on 32 vCPUs (AMD EPYC).", "r²SCAN single point with independent-particle optics (56 atoms, 24 k-points, 12-point k-mesh for the optics, 507 bands, k·p interpolation between the k-points): 2.0 min on 16 vCPUs (AMD EPYC).", "r²SCAN single point with independent-particle optics (56 atoms, 24 k-points, 1 k-point for the optics, 118 empty bands): 47 s on 16 vCPUs (AMD EPYC).", "Together these used 72 vCPU-minutes."]}}